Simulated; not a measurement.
{"formula": "BaAg2SiSe2S2", "space_group": "C2", "property": "spin–orbit splittings at the band edges", "method": {"name": "r²SCAN with spin–orbit coupling", "program": "dft", "known_error": "In our tests on 11 semiconductors with no atom heavier than tellurium, r²SCAN's split-off energies were typically 5% under the measured ones (in Carrier and Wei, arXiv:cond-mat/0403409), while its gaps are usually too narrow, and its spin splittings have had only one test against measurement (Sakano et al., arXiv:1205.3005)."}, "notes": ["The bands, and so the gap, were made self-consistent with spin–orbit coupling, with no atom moved.", "Coordinates of k are in the reciprocal axes of the conventional cell.", "The remaining notes are on the crystal's structure and ground state.", "r²SCAN+rVV10 puts Cu's and Ag's filled d levels too high, so such a compound's gap is typically 0.6 to 1.1 eV too narrow, and can close."], "structure": {"cell": {"a": 9.661, "b": 8.041, "c": 6.851, "beta": 133.25}, "sites": [["Ag", "2a", 0, 0, 0], ["Ag", "2a", 0, 0.3857, 0], ["Ba", "2b", 0, 0.6792, 0.5], ["Si", "2b", 0, 0.1685, 0.5], ["Se", "4c", 0.1927, 0.3303, 0.8757], ["S", "4c", 0.18, 0.0226, 0.4933]], "relaxed_in": "r²SCAN+rVV10", "starting_structure": "a calculated one from the Open Quantum Materials Database"}, "values": {"r²SCAN_gap_without_the_coupling_eV": 1.07, "r²SCAN_gap_with_the_coupling_eV": 1.07, "valence_top_at": "zone-boundary point k = (0, 1, 0)", "conduction_bottom_at": "Γ", "valence_spin_splitting_meV": 0, "valence_spin_splitting_coefficient_α_eV_Å": "under 0.05", "conduction_spin_splitting_meV": 0, "conduction_spin_splitting_coefficient_α_eV_Å": 0.06}, "ground_state": {"method": "r²SCAN+rVV10", "program": "dft", "energy_above_hull_meV_per_atom": 12, "magnetic_order": "none"}, "notes_on_the_results": {"notes": ["Without the coupling, neither edge is a threefold level that lies clear of the other bands, so no split-off energy is given.", "Spins at the valence edge: the band's two branches lie within 1 meV of each other. Near the zone-boundary point k = (0, 1, 0) they have no splitting that is linear in k, or one with a coefficient under 0.05 eV Å. The fit gives about 0.040, which is too small to be resolved here.", "Spins at the conduction edge: the band's two branches lie within 1 meV of each other. Near Γ they part by 2αk, with a linear coefficient α of 0.06 eV Å along [1 0 −1] and next to nothing across it. The spins keep mostly to one axis, along [1 0 2]. Their component along it makes up 98% of their squared length, with each direction of k weighted by its splitting squared. Rashba's pattern makes up 47% of the spins' squared length, with the same weights."]}, "run_times": {"this_property": ["r²SCAN single point, 2 runs (8 atoms): 12 s (60 k-points) and 20 s (192 k-points) on 4 vCPUs (AMD EPYC).", "r²SCAN single point with band energies, 2 runs (8 atoms, 60 k-points): 31 s (bands at 116 k-points) and 43 s (bands at 20 k-points) on 4 vCPUs.", "r²SCAN+SOC single point with band energies (8 atoms, 60 k-points, with a search for the band edges over many further k-points): 49 s on 16 vCPUs (AMD EPYC).", "Together these used 20 vCPU-minutes."]}}